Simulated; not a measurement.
{"formula": "SnNbS2", "space_group": "P-6m2", "property": "plasma frequency and Fermi velocity", "method": {"name": "r²SCAN", "program": "The DFT code and BoltzTraP2 26.3.1", "known_error": "In our tests on 28 metals, its plasma frequencies missed the measured ones by 13% in the median and were mostly too high, most of all in the magnets Fe and FeSn, at 1.7 and 2.6 times the measured."}, "notes": ["BoltzTraP2 interpolated the bands from 220 irreducible k-points. The sums over the Fermi surface are at 300 K, without spin–orbit coupling. The plasma frequency is Drude's, unscreened. All electrons are taken to have one mean free path λ, which isn't calculated. Correlations that make electrons heavier are left out."], "values": {"plasma_frequency_eV": 3.9, "rms_fermi_velocity_1e5_m_per_s": 7.1, "resistivity_times_mean_free_path_1e-16_ohm_m2": 26.9, "lowest_plasma_frequency_eV": 1.95, "highest_plasma_frequency_eV": 4.57, "resistivity_times_mean_free_path_along_best_axis_1e-16_ohm_m2": 20.5, "resistivity_times_mean_free_path_along_worst_axis_1e-16_ohm_m2": 71.0}, "structure": {"cell": {"a": 3.352, "c": 8.339}, "sites": [["Sn", "1a", 0, 0, 0], ["Nb", "1b", 0, 0, 0.5], ["S", "2h", "1/3", "2/3", 0.3133]], "relaxed_in": "r²SCAN", "starting_structure": "a calculated one from the Alexandria database"}, "ground_state": {"method": "r²SCAN", "program": "dft", "energy_above_hull_meV_per_atom": 106, "magnetic_order": "none"}, "notes_on_the_results": {"notes": ["The plasma frequency is 4.57 eV in the ab plane and 1.95 along c, with a root mean square of 3.90. On their own k-mesh, these sums have 0.23 states per eV and atom at the Fermi level.", "The resistivity times λ is 20.5 × 10⁻¹⁶ Ω m² in the ab plane and 71.0 along c, with a harmonic mean of 26.9.", "The remaining notes are on the crystal's structure and ground state.", "Another structure of this formula, a measured one (COD 1524323) in space group P6_3/mmc, lies 106 meV per atom below the crystal."]}, "run_times": {"this_property": ["r²SCAN single point with band energies, 3 runs (4 atoms, 720 k-points): from 10 s (bands at 96 k-points) to 19 s (bands at 320 k-points) on 4 vCPUs (Intel Xeon), summing to 39 s.", "BoltzTraP2, band interpolation and Boltzmann transport, 2 runs (4 atoms, 3 bands): 7 s (220 irreducible k-points) and 8 s (96 irreducible k-points) on 4 vCPUs (AMD EPYC).", "Together these used 3.6 vCPU-minutes."]}}